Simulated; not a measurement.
{"formula": "ZnZrNb2O8", "space_group": "P2", "property": "lattice thermal conductivity", "of": {"temperature_K": 300}, "method": {"name": "the phonons' Boltzmann equation with three-phonon, four-phonon and isotope scattering, and wave-like tunnelling between branches, on forces from r²SCAN", "program": "The DFT code, phono3py 4.13 and FourPhonon 1.3, with our own scripts for the force constants", "known_error": "In our test of r²SCAN near 300 K on 44 crystals that are bonded in three dimensions, it lay typically 13% above single crystals' measured values and 50% above polycrystals', and one in ten was off by a factor of 2."}, "notes": ["The crystal is taken as perfectly ordered, and any mixing of its elements on one kind of site, as in a solid solution, would usually lower the conductivity, and greatly if their masses differ widely.", "The conductivity is a mean over directions, for the perfect lattice as it is at 0 K, whether or not that survives to this temperature.", "The force constants were fitted to the forces in 142 randomly displaced supercells, with Born charges found by perturbation theory with r²SCAN.", "The strongest bonds set the cubic forces' share, which says little of a loosely held atom.", "The carriers' medians are weighted by the heat that each mode carries, and that of the free path needn't be the product of the other two. These medians follow whichever modes still carry the heat, so more scattering can raise them.", "The carriers' speed along a direction is only its part that way, and the figures that name no direction are of the mean.", "Branches are counted from the lowest at each wavevector.", "The phonons' mesh has 729 wavevectors, and a listed mode's share of the heat is that of all its equivalent wavevectors together. The modes nearest Γ also stand for the longer waves that the mesh misses, so their shares, and those of the lowest frequencies, depend on the mesh.", "Tunnelling between branches is in the conductivity, and is left out of the shares of the heat and of the medians.", "An element's sites are numbered in the order in which the structure lists them.", "Wavevectors q are in the reciprocal axes of the conventional cell.", "The remaining notes are on the crystal's structure and ground state.", "In a wide-gap oxide of Ti, V, Nb, Ta, Mo or W, the gap in r²SCAN is typically 0 to 15% below the measured edge of absorption, by our tests."], "values": {"conductivity_W_per_m_K": 3.3, "conductivity_by_axis_W_per_m_K": {"a": 3.4, "b": 2.1, "c": 4.4}, "isotopically_pure_conductivity_W_per_m_K": 3.3, "conductivity_in_100_nm_grains_W_per_m_K": 2.7, "conductivity_by_axis_within_one_100_nm_grain_W_per_m_K": {"a": 2.8, "b": 1.7, "c": 3.6}, "frequency_below_which_heat_is_carried_in_100_nm_grains_cm-1": {"50%": 80, "90%": 290}, "percent_of_heat_by_the_lowest_three_branches_in_100_nm_grains": 63, "lattice_thermal_diffusivity_mm2_per_s": 1.2, "isochoric_heat_capacity_MJ_per_m3_K": 2.71, "heat_carriers": {"median_free_path_nm": 13, "median_speed_km_per_s": 2.9, "median_lifetime_ps": 4.1, "percent_of_heat_capacity_that_carries_half_the_heat": 0.91}, "heat_carriers_along_the_best_direction": {"median_speed_km_per_s": 2.3, "median_lifetime_ps": 4.0, "percent_of_heat_capacity_that_carries_half_the_heat": 0.71}, "heat_carriers_along_the_worst_direction": {"median_speed_km_per_s": 1.9, "median_lifetime_ps": 4.3, "percent_of_heat_capacity_that_carries_half_the_heat": 0.35}, "frequency_below_which_heat_is_carried_cm-1": {"50%": 70, "90%": 254}, "percent_of_heat_by_frequency_cm-1": {"0 to 50": 27, "50 to 100": 40, "100 to 150": 12, "150 to 200": 7, "200 to 250": 4, "250 to 300": 3, "300 to 350": 2, "350 to 400": 1, "over 400": 5}, "percent_of_heat_by_branch": {"1": 21, "2": 27, "3": 23, "4": 3, "5": 3, "6": 3, "7 to 36": 21}, "modes_that_carry_the_most_heat": [{"branch": 3, "at": "q = (1/9, 0, 0)", "equivalent_wavevectors": 2, "frequency_cm-1": 53, "speed_km_per_s": 6.7, "lifetime_ps": 14, "percent_of_heat": 3.7}, {"branch": 3, "at": "q = (0, 0, 1/9)", "equivalent_wavevectors": 2, "frequency_cm-1": 52, "speed_km_per_s": 6.7, "lifetime_ps": 14, "percent_of_heat": 3.5}, {"branch": 2, "at": "q = (0, 0, 1/9)", "equivalent_wavevectors": 2, "frequency_cm-1": 29, "speed_km_per_s": 3.9, "lifetime_ps": 27, "percent_of_heat": 2.3}, {"branch": 2, "at": "q = (1/9, 1/9, 0)", "equivalent_wavevectors": 4, "frequency_cm-1": 35, "speed_km_per_s": 3.6, "lifetime_ps": 18, "percent_of_heat": 2.2}, {"branch": 3, "at": "q = (0, 1/9, 1/9)", "equivalent_wavevectors": 4, "frequency_cm-1": 62, "speed_km_per_s": 6.1, "lifetime_ps": 6.4, "percent_of_heat": 2.2}, {"branch": 3, "at": "q = (0, 1/9, 0)", "equivalent_wavevectors": 2, "frequency_cm-1": 39, "speed_km_per_s": 5.9, "lifetime_ps": 12, "percent_of_heat": 2.0}, {"branch": 1, "at": "q = (0, 0, 1/9)", "equivalent_wavevectors": 2, "frequency_cm-1": 23, "speed_km_per_s": 3.3, "lifetime_ps": 33, "percent_of_heat": 2.0}, {"branch": 2, "at": "q = (1/9, 0, 0)", "equivalent_wavevectors": 2, "frequency_cm-1": 29, "speed_km_per_s": 3.6, "lifetime_ps": 21, "percent_of_heat": 1.7}], "heat_capacity_weighted_anharmonic_linewidth_percent_of_frequency": 3.1, "cubic_forces_at_classical_thermal_displacements_percent_of_harmonic": 14, "four_phonon_percent_of_heat_carrying_phonons_scattering": 9, "tunnelling_percent_of_conductivity": 17}, "structure": {"cell": {"a": 4.822, "b": 5.733, "c": 5.06, "beta": 91.12}, "sites": [["Zn", "1a", 0, 0, 0], ["Zr", "1b", 0, 0.3766, 0.5], ["Nb", "1c", 0.5, 0.5244, 0], ["Nb", "1d", 0.5, 0.8899, 0.5], ["O", "2e", 0.233, 0.0843, 0.3406], ["O", "2e", 0.2424, 0.3191, 0.838], ["O", "2e", 0.2771, 0.5901, 0.3168], ["O", "2e", 0.285, 0.8039, 0.8114]], "relaxed_in": "r²SCAN", "starting_structure": "a calculated one from the Materials Project"}, "ground_state": {"method": "r²SCAN", "program": "dft", "energy_above_hull_meV_per_atom": 17, "magnetic_order": "none"}, "notes_on_the_results": {"notes": ["The conductivity would be 9% higher without four-phonon scattering, and unchanged in the relaxation-time approximation.", "Our own correction for the longest sound waves, which phono3py's mesh samples poorly, gives 12% of the conductivity.", "The grains' walls are taken to scatter every phonon. The conductivity in grains includes 0.55 W/(m K) of tunnelling, which was calculated again with the walls' scattering added to the modes' widths. The values by axis within one grain include tunnelling.", "Tunnelling isn't calculated again for the mean values without four-phonon scattering and with one isotope of each element, but is held at 0.54 W/(m K).", "By the fitted force constants, the lowest optical mode at Γ is 111 cm⁻¹, with 43% of its kinetic energy on Nb (23% on Nb1 and 20% on Nb2), 26% on Zr, 18% on Zn and 14% on O; and the lowest mode of the waves that double the cell, at q = (0, 1/2, 0), is 44 cm⁻¹, with 44% of its kinetic energy on Nb (27% on Nb1 and 17% on Nb2), 31% on Zr, 13% on Zn and 12% on O. A mode can be low because its atoms are heavy, so these shares needn't show which atom is held most loosely.", "A separate calculation of its harmonic spectrum, by frozen waves, found no imaginary mode at its own wavevectors."]}, "run_times": {"this_property": ["Drawing of randomly displaced supercells: 2 s on 4 vCPUs (Intel Xeon).", "r²SCAN single point, 42 runs: from 7 s (60 atoms, 2×2×2 k-mesh) to 13 s (60 atoms, 12 k-points) on 16 vCPUs (AMD EPYC), summing to 7.0 min.", "r²SCAN single point, 104 runs: from 11 s (48 atoms, 4 k-points) to 27 s (60 atoms, 6 k-points) on 4 vCPUs (AMD EPYC), summing to 32 min.", "r²SCAN DFPT permittivity and Born charges with their ground state (12 atoms, 72 k-points, further k-points of its own for the field's response): 11 s on 16 vCPUs (AMD EPYC).", "phono3py and FourPhonon, phonon Boltzmann transport with three-phonon scattering and randomly sampled four-phonon processes, after a fit of force constants to given forces (12 atoms, 729 three-phonon q-points): 8.1 min on 16 vCPUs (AMD EPYC).", "Together these used 6.3 vCPU-hours."]}}